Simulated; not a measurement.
{"formula": "TlCu2MnS4", "space_group": "I-42m", "property": "band gap", "method": {"name": "HSE06, without phonons or spin–orbit coupling", "program": "dft", "known_error": "In our tests HSE06 and r²SCAN disagreed on which magnets are half-metals, as on Co₂MnSi and Co₂FeSi, and we have no test of one spin's gap against measurement."}, "notes": ["HSE06 exaggerates a metal's splitting of the spins, and can make a half-metal of one that really has no such gap, or no moments.", "The calculation keeps the crystal's symmetry, so it could miss a gap that needs orbitals or charges to order, or atoms to pair.", "The remaining notes are on the crystal's structure and ground state.", "Without a U, r²SCAN can turn an insulating sulfide or selenide with moments into a metal, as r²SCAN did GaV₄S₈ in our tests, though most such metals had no gap in HSE06 either.", "r²SCAN can give a metal moments that are too large, or that the real one lacks, and can choose the wrong order."], "caution": "The crystal's structure or ground state is in some doubt; see the notes after the results.", "structure": {"cell": {"a": 5.487, "c": 10.889}, "sites": [["Tl", "2a", 0, 0, 0], ["Cu", "4d", 0, 0.5, 0.25], ["Mn", "2b", 0, 0, 0.5], ["S", "8i", 0.2325, 0.2325, 0.3611]], "relaxed_in": "r²SCAN", "starting_structure": "a calculated one from the Alexandria database"}, "values": {"band_gap_eV": 0.0, "gap_of_one_spin_eV": 1.55}, "ground_state": {"method": "r²SCAN", "program": "dft", "energy_above_hull_meV_per_atom": 30, "band_gap_eV": 0.0, "band_gap_with_spin_orbit_eV": 0.0, "magnetic_order": "ferromagnetic"}, "notes_on_the_results": {"notes": ["It is a half-metal in HSE06: the minority spin has a gap of 1.55 eV, with the Fermi level about 0.6 eV above the gap's lower edge.", "In r²SCAN it is a half-metal too.", "The remaining notes are on the crystal's structure and ground state.", "The Mn ions lie on a symmetry axis and, by a rough count from the net moment, may have their d level partly filled. Uniform strains that split it led to no clearly lower state, but no run started from a Jahn–Teller distortion that alternates from ion to ion. So r²SCAN could have missed a gap that needs such a distortion, or an order of the orbitals or charges."]}, "run_times": {"this_property": ["HSE06 single point with band energies, 2 runs (8 atoms, 5×5×5 k-mesh, bands at 8 k-points, spin-polarised): 84 s to 1.8 min each on 16 vCPUs (Intel Xeon).", "PBEsol+U single point, 2 runs (8 atoms, 16 k-points, spin-polarised): 4 s each on 4 vCPUs (Intel Xeon).", "PBEsol+U search for the lowest filling of the orbitals (8 atoms, 16 k-points, spin-polarised, light settings): 4 s on 4 vCPUs (Intel Xeon).", "Together these used 52 vCPU-minutes."]}}